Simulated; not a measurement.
{"formula": "Sr2TiO(PO4)2", "space_group": "Cc", "property": "Bader charges", "method": {"name": "r²SCAN, with Bader's analysis of the density", "program": "our DFT code", "known_error": "In our tests on over 100 crystals, our DFT code's and VASP's mean charges of an element differed by 0.01 e in the median, and by about 0.3 e at most, in perchlorates, where our DFT code's match a calculation with all the electrons."}, "notes": ["Sites are numbered by element in the order of the structure's list, and are given only where an element's atoms differ by 0.05 e or more.", "A Bader charge is not an oxidation state: in a salt it's usually smaller, and in an alloy it also counts how the atoms share the space.", "Our own script averages the atoms' charges, and gives any maximum of the density on a bond between two like atoms of a non-metal or metalloid to those atoms.", "The remaining notes are on the crystal's structure and ground state.", "In a wide-gap oxide of Ti, V, Nb, Ta, Mo or W, the gap in r²SCAN is typically 0 to 15% below the measured edge of absorption, by our tests."], "structure": {"cell": {"a": 7.376, "b": 15.866, "c": 6.767, "beta": 120.54}, "sites": [["Sr", "4a", -0.0018, 0.0444, -0.0021], ["Sr", "4a", 0, 0.3758, 0.5], ["Ti", "4a", 0.2342, 0.2474, 0.2357], ["P", "4a", -0.0007, 0.1626, 0.5003], ["P", "4a", -0.0006, 0.4236, 0.0001], ["O", "4a", 0.0017, 0.2075, 0.0037], ["O", "4a", 0.11, 0.1068, 0.7135], ["O", "4a", 0.1219, 0.3643, 0.214], ["O", "4a", 0.1563, 0.2224, 0.4769], ["O", "4a", 0.1628, 0.4769, 0.9858], ["O", "4a", 0.3371, 0.0233, 0.5168], ["O", "4a", 0.3433, 0.2771, 0.0221], ["O", "4a", 0.3774, 0.1349, 0.2853], ["O", "4a", 0.3889, 0.3935, 0.7876]], "relaxed_in": "r²SCAN", "starting_structure": "a calculated one from the Materials Project"}, "values": {"mean_charges_e": {"Sr": 1.7, "Ti": 2.38, "P": 3.87, "O": -1.5}, "charges_of_unlike_sites_e": {"O1": -1.13, "O2": -1.58, "O3": -1.52, "O4": -1.51, "O5": -1.58, "O6": -1.58, "O7": -1.51, "O8": -1.53, "O9": -1.58}, "mean_basin_volumes_Å3": {"Sr": 16.2, "Ti": 7.0, "P": 2.7, "O": 14.0}}, "ground_state": {"method": "r²SCAN", "program": "our DFT code", "energy_above_hull_meV_per_atom": 0, "magnetic_order": "none"}, "run_times": {"this_property": ["Our DFT code, r²SCAN single point with Bader charges (28 atoms, 120 k-points): 33 s on 16 vCPUs (AMD EPYC)."]}}